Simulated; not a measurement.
{"formula": "MgInCrS4", "space_group": "Imma", "property": "electric field gradients and quadrupole couplings", "method": {"name": "r²SCAN", "program": "dft", "known_error": "In our tests on 74 crystals, none a known magnet or with a U, 83 quadrupole couplings lay typically 10% from the measured ones, but small ones can be far off, and in four salts with nearly degenerate d orbitals Fe's Mössbauer splittings were mostly 1.6 to 3 times too large."}, "notes": ["The gradients are for atoms at rest. Vzz is the tensor's principal value of largest size. A coupling is the size of eQVzz/h, for the isotope's tabulated quadrupole moment Q (Stone, IAEA, INDC(NDS)-0833, 2021). A site's number counts its element's sites in the structure's order.", "Spin–orbit coupling is left out, which can move the gradients at and beside In. In our tests it moved some heavy elements' by next to nothing, and Bi's in Bi₂Se₃ by over half.", "The gradients are those of the magnetic state, whose order, uneven filling of the orbitals or slight distortion can give a site a gradient or an asymmetry that the structure's symmetry forbids. Where it makes a site's atoms differ, the largest is given. An NQR line leaves out the hyperfine field of that order, which would split it.", "The remaining notes are on the crystal's structure and ground state.", "r²SCAN can choose the wrong magnetic order, or give one to a crystal that really has none."], "caution": "Some of these results are doubtful; see the notes after them.", "structure": {"cell": {"a": 7.335, "b": 7.45, "c": 10.584}, "sites": [["Mg", "4e", 0, 0.25, 0.6246], ["In", "4a", 0, 0, 0], ["Cr", "4c", 0.25, 0.25, 0.25], ["S", "8h", 0, 0.0291, 0.2478], ["S", "8i", 0.2428, 0.25, 0.0199]], "relaxed_in": "r²SCAN", "starting_structure": "a calculated one from the Materials Project"}, "values": {"sites": {"Mg": {"Vzz_1e21_V_per_m2": 0.25, "asymmetry": 0.16, "isotope": "25Mg", "quadrupole_coupling_size_MHz": 1.19, "highest_NQR_line_MHz": 0.355}, "In": {"Vzz_1e21_V_per_m2": 3.61, "asymmetry": 0.43, "Vzz_axis": "at 78° to its shortest bond (to S)", "isotope": "115In", "quadrupole_coupling_size_MHz": 67.5, "highest_NQR_line_MHz": 11.1}, "Cr": {"Vzz_1e21_V_per_m2": -0.91, "asymmetry": 0.75, "isotope": "53Cr", "quadrupole_coupling_size_MHz": 3.3, "highest_NQR_line_MHz": 1.8}, "S1": {"Vzz_1e21_V_per_m2": -1.81, "asymmetry": 0.21, "isotope": "33S", "quadrupole_coupling_size_MHz": 3.04, "highest_NQR_line_MHz": 1.53}, "S2": {"Vzz_1e21_V_per_m2": 1.55, "asymmetry": 0.88, "isotope": "33S", "quadrupole_coupling_size_MHz": 2.6, "highest_NQR_line_MHz": 1.46}}}, "ground_state": {"method": "r²SCAN", "program": "dft", "energy_above_hull_meV_per_atom": 24, "magnetic_order": "antiferromagnetic"}, "notes_on_the_results": {"notes": ["By Löwdin's projections, In's p orbital along the axis of Vzz holds 0.52 electrons, and the two across it 0.53 each on average. These counts move charge from anions to cations, so they compare only between sites with like neighbours, and to about 0.03 electron. In our tests an imbalance of under 0.2 electron followed the gradient poorly.", "Where the asymmetry is near 1, Vzz's sign and axis say little.", "The remaining notes are on the crystal's structure and ground state.", "Without a U, the gap in r²SCAN of a compound with moments on an open d shell can be several times too narrow."]}, "run_times": {"this_property": ["r²SCAN single point with electric field gradients (28 atoms, 64 k-points, spin-polarised): 30 s on 16 vCPUs (AMD EPYC).", "r²SCAN single point (28 atoms, 64 k-points, spin-polarised): 47 s on 16 vCPUs (AMD EPYC).", "Together these used 21 vCPU-minutes."]}}